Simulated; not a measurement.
{"formula": "HoCoC", "space_group": "P4_2/mmc", "property": "orbital make-up of the electronic states", "method": {"name": "r²SCAN, with Löwdin's projections of the states", "program": "our DFT code", "known_error": "In our tests on 61 crystals, our DFT code and VASP agreed within 0.05 eV on a centre and 1 point on a share nine times in ten, but another choice of orbitals often changes a share by 10 to 60% of itself, and typically moves a centre by 0.1 eV, or by 0.3 for an early metal's d and 0.7 for a metal's p."}, "notes": ["Our DFT code projects the states on free atoms' orbitals, made orthogonal by Löwdin's method, and our own script averages over energy, so counts and shares are approximate.", "A shell's centre is the mean energy of the middle 80% of its filled states, over all its element's atoms, and its marks are the means around their 10% and 90% points. Its count includes its share of the bonds, so a formally empty shell has one too.", "Energies are from the Fermi level, and states are counted down to −12 eV, or −17 for Ho 5d and C 2p. A shell may have gaps between its marks, so its centre is a mean and needn't be a level. Weight in a distant band can pull a mark far out, and the centre too.", "Densities of states are of both spins, and are converged to about 5%, except beside narrow peaks and in dips. Those at the Fermi level are averaged over about 0.1 eV, so beside a steep edge they take in its tail.", "The rest of the states lies in shells that aren't named, such as most elements' outer s, or in no orbital, as between the atoms. Most metals' empty p shells aren't projected on, so their neighbours' counts and shares take in part of that weight.", "The d shell of Ho is wide enough to take in part of the neighbours' states, so its weight in the filled states and at the Fermi level can be too high.", "The remaining notes are on the crystal's structure and ground state.", "Ho is calculated as trivalent, with its 4f electrons held in the core, so their moment and levels are left out. Its PAW file is pslibrary's, regenerated with an added f projector that was set by agreement with VASP.", "r²SCAN can give a metal moments that are too large, or that the real one lacks, and can choose the wrong order."], "structure": {"cell": {"a": 3.619, "c": 6.843}, "sites": [["Ho", "2e", 0, 0, 0.25], ["Co", "2b", 0.5, 0.5, 0], ["C", "2c", 0, 0.5, 0]], "relaxed_in": "r²SCAN", "starting_structure": "a calculated one from the Materials Project"}, "values": {"filled_shells": {"Ho 5d": {"electrons_per_atom": 2.1, "centre_eV": null, "lower_mark_eV": null, "upper_mark_eV": -0.7}, "Co 3d": {"electrons_per_atom": 7.6, "centre_eV": -2.54, "lower_mark_eV": -4.7, "upper_mark_eV": -1.0}, "C 2p": {"electrons_per_atom": 3.4, "centre_eV": -3.4, "lower_mark_eV": -5.3, "upper_mark_eV": -1.4}}, "states_at_the_fermi_level_per_eV_per_atom": 0.25, "mean_states_per_eV_per_atom_in_ranges_from_the_fermi_level": {"−1.5 to 0 eV": 0.58, "−0.3 to 0 eV": 0.34, "0 to 0.3 eV": 0.33, "0 to 1.5 eV": 0.53}, "shares_at_the_fermi_level_percent": {"Co 3d": 73, "C 2p": 12, "Ho 5d": 11, "the rest": 4}, "states_at_the_fermi_level_per_eV_per_atom_of_its_element": {"Ho 5d": 0.083, "Co 3d": 0.56, "C 2p": 0.088}}, "ground_state": {"method": "r²SCAN", "program": "our DFT code", "energy_above_hull_meV_per_atom": 0, "magnetic_order_without_4f_moments": "antiferromagnetic"}, "notes_on_the_results": {"notes": ["Part of Ho 5d lies far down, among the s bands, which pull its lower mark down to −8.8 eV, and can pull its centre too, which comes out at −2.94 eV, so neither is given as a value.", "Within 1.5 eV of the Fermi level the density of states, per eV and atom and averaged over about 0.1 eV, is highest (1.23) at the lower end of that range. Within 1.5 eV of the Fermi level it is lowest (0.23) at +0.05 eV."]}, "run_times": {"this_property": ["Our DFT code, r²SCAN single point with density of states (24 atoms, 6×6×6 k-mesh, 11×11×11 k-mesh for the density of states, spin-polarised): 88 s on 16 vCPUs (AMD EPYC)."]}}